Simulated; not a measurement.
{"material": "amorphous SiO₂/largely crystalline HfO₂ with an oxide layer of 50% Tb and 50% Ti", "family": "dipole layers between amorphous silica and largely crystalline hafnia", "design": {"dopant": "Tb", "codopant": "Ti", "share": 50}, "added_cations_1e14_per_cm2": {"Tb": 3.63, "Ti": 3.63}, "method": "Learned potentials made this structure. NEP89 quenched the two films, and PET-MAD relaxed them, and then, with every mass set to 25 u, melted the middle of the stack at 5000 K, held it at 3200 K for 4.5 ps, cooled it to 1400 K in 9 ps and then to 100 K, and relaxed it. r²SCAN in our DFT code at 500 eV (PAW, Γ point, dipole correction) then relaxed it for up to 12 steps, towards 0.12 eV/Å. Atoms tagged 0 stayed where the potentials put them, and those tagged 2 moved as one body. The undoped stacks' and crystalline oxides' values were calculated beforehand in our DFT code, with the same PAW files. A threshold shift is the vacuum step of a blank, which is the same stack with a layer of HfO₂, less this stack's. The learned potential is poor for open 4f shells, so it melted Y in place of Tb, and only the DFT relaxation tells the two apart. There Tb is trivalent, with its 4f electrons held in the core, so their levels are left out of the gap.", "check_against_measurements": "This method missed its check: for six elements, differences between mean shifts were 0.32 V off, where 0.25 was allowed and predicting no change gives 0.44. That supports a large change's direction, and not its size. The other quantities are unchecked. No measured shift was compared for Tb. Measured with Ti alone, in other stacks: about +0.25 V for 1 nm of its oxide (Maeng et al., Applied Physics Letters 96, 082905, 2010).", "limits": "There is no silicon channel, gate metal or fixed charge, and the layer was put at the interface by hand. The potentials have no explicit long-range electrostatics. PET-MAD's energies favour large dipoles more than r²SCAN's do, so it probably exaggerates differences between layers. The slab's free faces can set its gap. The melt's height is fixed by an assumed volume for each oxide, which the added thickness mostly repeats.", "note": "This is one small glass. Its step scatters from glass to glass by 0.6 to 1.2 V, depending on the layer, so only the mean of many is a prediction. A state's shares are as our DFT code divides it among the atoms, and another division would give other shares.", "caution": "Some of these results are doubtful; see the notes after them.", "zero_of_the_shifts": "The blank only adds HfO₂ to HfO₂, which should shift nothing, yet its vacuum step lies 0.26 ± 0.05 V from that of the stack with no layer, for an unknown cause. So the zero of these shifts is unsure by about that much, and those from the blank were mostly more negative than the measured ones. This layer's mean shift is negative from the blank and positive from the stack with no layer, so the calculation doesn't show which way it moves a threshold.", "threshold_shift_of_all_cells_V": {"mean": -0.234, "standard_error": 0.068, "cells": 128, "mean_from_the_stack_with_no_layer": 0.031}, "r2SCAN": {"vacuum_step_hafnia_less_silica_eV": -1.596, "slab_gap_eV": 3.199, "highest_filled_state_shares": {"O": 0.94, "Si": 0.0, "Hf": 0.05, "Tb": 0.0, "Ti": 0.0}, "lowest_empty_state_shares": {"O": 0.2, "Si": 0.01, "Hf": 0.01, "Tb": 0.01, "Ti": 0.78}, "threshold_shift_V": -0.18, "largest_force_left_eV_per_angstrom": 0.119, "dopants": {"Tb": {"effective_coordination_number": 5.79, "oxygen_bond_angstrom": 2.329, "share_of_its_oxygens_on_Si": 0.29, "share_of_its_oxygens_on_Hf": 0.71}, "Ti": {"effective_coordination_number": 4.11, "oxygen_bond_angstrom": 1.846, "share_of_its_oxygens_on_Si": 0.54, "share_of_its_oxygens_on_Hf": 0.23}}, "Si_O_Si_bridges": 41, "oxygens_on_one_Si": 14, "O_O_bonds": 0}, "structure_from_the_learned_potentials": {"cell_angstrom": [10.5, 10.5, 30.0], "elements": "O O Si O Si Si Si O O O O Si O O O O O O O Si O Si O Si O Si Si O O Si O Si O O O O O Si O O Si O Si Si O O Si O O O O Si Si O O O Si O Si O O O O O O O O Si O Si Si O O O O O Hf O O Hf Hf Hf O O Hf O O O O O Hf O O Hf Hf Hf Hf O O O O O Hf O Hf O O O Hf O O O O O O O Hf Hf Hf Hf Hf O Hf Hf O O O O O O Hf O O Hf O O O Hf O O Hf O O O O O Tb O O O Tb Ti O O Ti O Tb O O O Ti Ti O O O Tb", "tags": "1010111001001001011010101001001001000011101110100000010011100111011000101121211111112112222112121211112112212112222211111121211111112111122111111111111111111111111111", "positions_angstrom": [[3.592, 1.319, 10.275], [4.858, 1.587, 7.906], [5.037, 6.961, 9.756], [4.294, 5.002, 6.984], [0.885, 4.201, 11.629], [2.911, 1.766, 11.675], [0.602, 0.928, 15.74], [9.667, 4.363, 6.388], [8.791, 8.791, 8.532], [1.87, 2.959, 11.399], [9.619, 6.216, 8.052], [8.195, 3.984, 7.009], [4.383, 6.096, 10.957], [8.882, 0.385, 5.437], [7.023, 5.058, 6.653], [10.202, 4.051, 10.528], [2.601, 3.229, 6.172], [5.244, 7.569, 14.328], [7.91, 2.645, 10.89], [2.325, 1.642, 6.273], [3.092, 7.456, 12.762], [7.65, 1.052, 6.283], [7.468, 1.926, 15.239], [9.894, 7.629, 8.788], [9.878, 0.785, 16.743], [5.708, 5.776, 7.241], [1.197, 8.036, 6.512], [0.551, 2.311, 14.902], [0.794, 8.129, 8.11], [0.125, 5.529, 6.958], [5.788, 8.326, 10.221], [8.999, 10.402, 8.538], [2.305, 1.253, 7.876], [9.041, 4.223, 15.173], [0.942, 1.291, 5.531], [7.701, 0.554, 7.835], [5.988, 5.991, 8.829], [3.509, 1.893, 8.783], [6.961, 0.125, 11.285], [7.466, 8.155, 12.063], [3.204, 5.993, 12.083], [0.524, 9.231, 5.66], [6.284, 9.154, 11.532], [4.14, 8.434, 13.569], [0.272, 4.18, 13.129], [8.339, 3.732, 8.606], [0.042, 3.872, 14.71], [3.242, 3.494, 8.793], [4.696, 9.592, 7.349], [5.389, 7.23, 6.579], [7.774, 2.646, 6.23], [4.857, 0.524, 6.648], [4.173, 8.086, 7.257], [8.03, 5.327, 10.958], [3.883, 7.493, 8.751], [3.593, 0.827, 5.664], [8.596, 3.971, 10.212], [3.224, 9.337, 14.583], [4.291, 3.496, 13.743], [1.544, 5.079, 7.618], [6.196, 0.616, 5.75], [9.277, 1.078, 12.466], [3.543, 4.857, 13.207], [9.863, 7.346, 10.384], [0.556, 6.672, 5.892], [9.226, 0.486, 10.014], [1.767, 5.563, 11.437], [10.387, 0.167, 6.017], [2.803, 8.039, 6.396], [2.924, 4.26, 7.388], [8.267, 1.096, 11.185], [10.269, 0.291, 7.628], [7.909, 2.574, 20.277], [8.594, 0.746, 21.738], [6.141, 4.432, 22.739], [3.145, 7.261, 16.166], [1.866, 6.178, 23.716], [5.063, 6.204, 21.368], [10.022, 6.102, 19.406], [1.494, 6.126, 20.11], [6.819, 5.977, 18.348], [1.807, 9.457, 19.663], [6.398, 4.476, 19.607], [8.586, 8.048, 21.788], [9.552, 0.93, 23.494], [7.525, 9.61, 20.039], [5.073, 1.366, 18.74], [6.14, 0.932, 22.746], [8.338, 2.68, 23.84], [3.196, 7.93, 23.677], [7.029, 6.184, 22.121], [8.548, 7.582, 17.824], [0.73, 4.284, 20.533], [1.867, 9.676, 23.72], [4.138, 7.936, 21.874], [7.03, 2.681, 22.121], [4.957, 3.422, 18.888], [8.336, 6.174, 23.836], [7.51, 6.686, 20.145], [3.127, 7.722, 19.996], [10.348, 2.355, 19.279], [5.812, 7.869, 18.066], [9.553, 4.43, 23.481], [5.827, 3.895, 14.029], [8.915, 0.873, 19.654], [3.192, 0.928, 23.667], [0.115, 2.672, 22.778], [10.315, 8.956, 12.506], [7.03, 9.682, 22.124], [8.544, 4.561, 21.724], [2.642, 2.648, 21.846], [8.335, 9.676, 23.847], [0.114, 6.177, 22.78], [0.114, 9.676, 22.789], [6.139, 7.932, 22.748], [0.827, 4.425, 24.554], [4.166, 4.449, 21.898], [3.989, 0.911, 21.772], [7.971, 0.395, 16.188], [9.244, 4.1, 19.813], [7.034, 3.865, 15.58], [0.957, 4.781, 15.713], [9.552, 7.93, 23.49], [9.146, 7.992, 19.77], [3.194, 4.432, 23.666], [2.637, 6.132, 21.891], [3.917, 9.584, 18.256], [2.68, 9.621, 21.84], [0.466, 7.756, 15.498], [8.541, 4.632, 18.001], [3.745, 7.48, 18.083], [5.098, 9.706, 21.043], [0.826, 0.93, 24.563], [1.877, 2.771, 19.754], [2.894, 2.926, 17.921], [5.008, 9.365, 12.509], [7.64, 0.717, 18.143], [1.865, 2.677, 23.714], [0.825, 7.924, 24.561], [6.042, 10.104, 16.553], [5.89, 10.013, 18.67], [6.942, 5.835, 16.259], [5.605, 3.276, 16.951], [5.084, 2.646, 21.162], [0.67, 7.94, 20.504], [0.352, 10.248, 14.574], [4.034, 1.311, 16.672], [1.999, 0.544, 12.224], [8.33, 9.131, 15.058], [3.574, 3.041, 15.137], [6.591, 7.929, 15.83], [9.787, 8.346, 14.202], [1.879, 5.923, 18.152], [1.696, 8.624, 17.802], [2.03, 8.718, 15.949], [9.259, 6.773, 13.472], [10.083, 6.053, 17.098], [2.505, 0.876, 20.053], [4.646, 5.58, 17.977], [4.077, 2.282, 12.674], [0.307, 0.134, 12.745], [8.699, 6.881, 11.701], [10.279, 9.92, 19.454], [3.344, 4.285, 20.01], [2.013, 0.428, 16.353], [3.015, 4.775, 16.502]]}, "structure_after_r2SCAN": {"cell_angstrom": [10.5, 10.5, 30.0], "elements": "O O Si O Si Si Si O O O O Si O O O O O O O Si O Si O Si O Si Si O O Si O Si O O O O O Si O O Si O Si Si O O Si O O O O Si Si O O O Si O Si O O O O O O O O Si O Si Si O O O O O Hf O O Hf Hf Hf O O Hf O O O O O Hf O O Hf Hf Hf Hf O O O O O Hf O Hf O O O Hf O O O O O O O Hf Hf Hf Hf Hf O Hf Hf O O O O O O Hf O O Hf O O O Hf O O Hf O O O O O Tb O O O Tb Ti O O Ti O Tb O O O Ti Ti O O O Tb", "tags": "1010111001001001011010101001001001000011101110100000010011100111011000101121211111112112222112121211112112212112222211111121211111112111122111111111111111111111111111", "positions_angstrom": [[3.606, 1.189, 10.207], [4.858, 1.587, 7.906], [5.032, 6.95, 9.764], [4.294, 5.002, 6.984], [0.966, 4.074, 11.618], [2.991, 1.668, 11.619], [0.766, 0.614, 15.779], [9.667, 4.363, 6.388], [8.791, 8.791, 8.532], [1.95, 2.851, 11.292], [9.619, 6.216, 8.052], [8.195, 3.984, 7.009], [4.394, 6.088, 10.982], [8.882, 0.385, 5.437], [7.023, 5.058, 6.653], [10.259, 4.04, 10.526], [2.601, 3.229, 6.172], [5.502, 7.346, 14.251], [8.014, 2.58, 10.922], [2.325, 1.642, 6.273], [3.207, 7.316, 12.95], [7.65, 1.052, 6.283], [7.75, 1.608, 15.085], [9.894, 7.629, 8.788], [10.015, 0.509, 16.754], [5.708, 5.776, 7.241], [1.197, 8.036, 6.512], [0.732, 1.977, 14.884], [0.794, 8.129, 8.11], [0.125, 5.529, 6.958], [5.813, 8.293, 10.245], [8.999, 10.402, 8.538], [2.305, 1.253, 7.876], [9.315, 3.957, 15.248], [0.942, 1.291, 5.531], [7.701, 0.554, 7.835], [5.988, 5.991, 8.829], [3.509, 1.893, 8.783], [7.022, 0.071, 11.337], [7.547, 8.097, 12.064], [3.314, 5.882, 12.189], [0.524, 9.231, 5.66], [6.356, 9.09, 11.555], [4.355, 8.274, 13.659], [0.361, 3.848, 13.099], [8.339, 3.732, 8.606], [0.264, 3.548, 14.681], [3.242, 3.494, 8.793], [4.696, 9.592, 7.349], [5.389, 7.23, 6.579], [7.774, 2.646, 6.23], [4.857, 0.524, 6.648], [4.173, 8.086, 7.257], [8.026, 5.248, 10.923], [3.883, 7.493, 8.751], [3.593, 0.827, 5.664], [8.646, 3.91, 10.209], [3.57, 9.195, 14.774], [4.507, 3.28, 13.644], [1.544, 5.079, 7.618], [6.196, 0.616, 5.75], [9.372, 0.943, 12.493], [3.755, 4.698, 13.239], [9.892, 7.323, 10.375], [0.556, 6.672, 5.892], [9.262, 0.445, 10.017], [1.852, 5.444, 11.597], [10.387, 0.167, 6.017], [2.803, 8.039, 6.396], [2.924, 4.26, 7.388], [8.344, 1.024, 11.228], [10.269, 0.291, 7.628], [8.197, 2.139, 20.148], [8.915, 0.308, 21.604], [6.45, 3.987, 22.612], [3.37, 6.885, 16.045], [2.176, 5.733, 23.589], [5.37, 5.765, 21.249], [10.32, 5.67, 19.278], [1.786, 5.698, 20.001], [7.053, 5.539, 18.272], [2.085, 9.034, 19.585], [6.622, 4.041, 19.525], [8.895, 7.6, 21.665], [9.861, 0.484, 23.367], [7.824, 9.166, 19.927], [5.288, 0.917, 18.602], [6.449, 0.486, 22.619], [8.647, 2.234, 23.713], [3.505, 7.485, 23.55], [7.338, 5.739, 21.994], [8.835, 7.198, 17.704], [1.029, 3.858, 20.424], [2.176, 9.23, 23.592], [4.444, 7.485, 21.753], [7.339, 2.235, 21.994], [5.221, 2.952, 18.762], [8.645, 5.729, 23.709], [7.81, 6.248, 20.029], [3.419, 7.291, 19.883], [10.638, 1.928, 19.175], [6.077, 7.478, 17.981], [9.863, 3.985, 23.354], [6.053, 3.642, 13.926], [9.198, 0.442, 19.503], [3.501, 0.482, 23.54], [0.424, 2.226, 22.65], [10.519, 8.86, 12.463], [7.339, 9.236, 21.997], [8.847, 4.116, 21.6], [2.946, 2.204, 21.728], [8.644, 9.23, 23.72], [0.423, 5.732, 22.653], [0.423, 9.23, 22.662], [6.448, 7.486, 22.621], [1.136, 3.98, 24.427], [4.477, 4.009, 21.773], [4.286, 0.479, 21.653], [8.138, 0.078, 16.095], [9.545, 3.671, 19.702], [7.257, 3.517, 15.474], [1.256, 4.442, 15.602], [9.861, 7.485, 23.362], [9.446, 7.565, 19.645], [3.503, 3.986, 23.539], [2.953, 5.693, 21.77], [4.137, 9.149, 18.107], [2.988, 9.179, 21.717], [0.695, 7.425, 15.38], [8.765, 4.222, 17.942], [4.004, 7.045, 17.967], [5.399, 9.273, 20.883], [1.136, 0.485, 24.436], [2.16, 2.336, 19.634], [3.175, 2.514, 17.801], [5.104, 9.261, 12.573], [7.826, 0.287, 18.071], [2.175, 2.232, 23.587], [1.134, 7.479, 24.434], [6.255, 9.738, 16.442], [6.132, 9.579, 18.604], [7.196, 5.455, 16.182], [5.891, 2.886, 16.832], [5.389, 2.185, 21.044], [0.958, 7.507, 20.413], [0.528, 9.977, 14.584], [4.252, 0.772, 16.499], [2.123, 0.473, 12.279], [8.583, 8.854, 15.0], [3.841, 2.657, 14.994], [6.9, 7.565, 15.765], [10.042, 8.119, 14.123], [2.203, 5.527, 18.057], [1.9, 8.171, 17.73], [2.25, 8.332, 15.942], [9.398, 6.597, 13.355], [10.294, 5.634, 16.967], [2.776, 0.446, 19.948], [4.928, 5.182, 17.858], [4.253, 2.194, 12.47], [0.432, 0.04, 12.794], [8.723, 6.782, 11.65], [10.568, 9.493, 19.354], [3.641, 3.836, 19.898], [2.136, 0.106, 16.438], [3.304, 4.357, 16.399]]}, "notes_on_the_results": {"known_limit": "Where our DFT code holds a lanthanide's 4f shell in the core, it uses pslibrary's PAW files with an added f projector. That projector was set by agreement with VASP, so a repeat in VASP isn't wholly independent. "}, "run_times": ["melt and quench of 2 cells with the learned potential PET-MAD, 64 runs (166 atoms): 2,041 to 7,983 s each on 4 vCPUs (AMD EPYC, Intel Xeon).", "r²SCAN relaxation in our DFT code, 128 runs (166 atoms): 125 to 1,268 s each on 16 vCPUs (AMD EPYC, Intel Xeon).", "HSE06 single point in our DFT code, 4 runs (166 atoms): 578 to 921 s each on 16 vCPUs (AMD EPYC, Intel Xeon)."]}